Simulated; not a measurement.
{"formula": "GaTaO4", "space_group": "C2/m", "property": "band gap", "method": {"name": "HSE06, without phonons or spin–orbit coupling, but for the values that name the coupling", "program": "dft"}, "notes": ["HSE06's band edges were sought on its k-mesh, at points where the ground state's bands lie at or near their edges, and where its own levels pointed to a narrower gap. So a place that symmetry doesn't fix is usually taken from those bands, and is only rough.", "The change that spin–orbit coupling makes to the gap is from HSE06 made self-consistent with it.", "Coordinates of k are in the reciprocal axes of the conventional cell."], "caution": "The crystal's structure or ground state is in some doubt; see the notes after the results.", "values": {"band_gap_eV": 5.82, "gap_type": "indirect", "valence_top_at": "near k = (0.81, 0.48, −0.29)", "conduction_bottom_at": "near k = (0.33, 0, 0.33)", "least_direct_gap_eV": 6.13, "least_direct_gap_at": "near k = (0.97, 0.35, −0.45)", "band_gap_with_spin_orbit_eV": 5.82, "least_direct_gap_with_spin_orbit_eV": 6.08}, "measured": ["Measured on GaTaO4 (P2/c): band gap 4.61 eV (powder, diffuse reflectance)."], "structure": {"cell": {"a": 12.488, "b": 3.803, "c": 6.599, "beta": 107.87}, "sites": [["Ga", "4i", 0.1964, 0, 0.3129], ["Ta", "4i", 0.1045, 0, 0.7286], ["O", "4i", 0.0548, 0, 0.3678], ["O", "4i", 0.1382, 0, 0.0154], ["O", "4i", 0.2583, 0, 0.6459], ["O", "4i", 0.3632, 0, 0.2989]], "relaxed_in": "r²SCAN", "starting_structure": "a calculated one from the Open Quantum Materials Database"}, "ground_state": {"method": "r²SCAN", "program": "dft", "energy_above_hull_meV_per_atom": 11, "band_gap_eV": 4.71, "band_gap_with_spin_orbit_eV": 4.7, "magnetic_order": "none"}, "notes_on_the_results": {"notes": ["The remaining notes are on the crystal's structure and ground state.", "The crystal lies 11 meV per atom above another structure of this formula, one built by analogy with a form of InTaO₄, in space group P2/c."], "on_the_method": {"known_error": "In our tests on 35 oxides of early transition metals to which it gave over 4 eV, HSE06's gap was always wider than the measured one, mostly an edge of absorption, by 1.0 eV on average."}}, "run_times": {"this_property": ["HSE06 single point with band energies, 2 runs (12 atoms, 36 k-points): 13 s (bands at 3 k-points) and 19 s (bands at 10 k-points) on 16 vCPUs (AMD EPYC).", "HSE06+SOC single point with band energies (12 atoms, 36 k-points, bands at 3 k-points): 79 s on 16 vCPUs (AMD EPYC).", "Together these used 30 vCPU-minutes."]}}